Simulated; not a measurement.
{"film": "amorphous In–Ga–Zn oxide (In:Ga:Zn = 2:1:1)", "defect": "a doubly ionised oxygen vacancy", "series": "Oxygen vacancies in whole cells of amorphous In–Ga–Zn oxides, from film to film", "method": "Plane-wave PAW DFT in our DFT code, at the one k-point (¼, ¼, ¼) and at the film's own fixed lattice. r²SCAN found the structures, with the middle of a smooth cutoff at 330 eV in the searches and then at 540 eV. HSE06, DD-PBE0 and HISS are single points at those structures, at 510 eV. DD-PBE0 has 1/ε∞ = 0.267 of exact exchange, by the film's calculated ε∞, and HISS is a double range-separated hybrid. An even number of electrons was relaxed without spin, and then tested for a lower magnetic state in r²SCAN, but not in the hybrids. \"HSE06, relaxed\" has each structure converged again in HSE06. The search alone was at the k-point (½, ½, ½). A site is named by the metals about its O in the perfect film. A vacancy's site is the O's place that is left over when all O are matched to those by the least movement. The vacancy was relaxed at every O, and again with each near O halfway into it. Further starts came from a learned potential, which relaxed nine hard shakes at every O, and annealed the 16 lowest sites for 16 ps at up to 900 K. The neutral vacancy was relaxed at every O and about the lowest ionised forms, with metals drawn together, but had no anneal of its own, which may raise the level. A neutral form counts only if it keeps its electrons, though one that gives them to the conduction band may lie lower. A minimum or a hop wasn't kept if its atoms that move over 0.5 Å (16 or more, for a neutral form) form a chain across the cell, and so join their own images. A glass can relax for good when it's disturbed. So at low or limiting minima the defect was undone and the film relaxed, and any gain of over 0.05 eV was added back there, and at each minimum that is nearer to that film than to the first. That test can miss a gain, so a low site may still owe some of its depth to one. It can also find a gain that a form hadn't taken, which puts that form too high. A vacancy's O was put back in its own place and in other holes, 24 of them for the lowest sites. A minimum's chain across the cell was counted from the first film. But once the search had ended, up to two refused minima of charge +2 were tested further, if they lay over 0.05 eV under the lowest and had no chain as counted from a film that had relaxed for good. Each was kept if it stayed that low after more tests for a gain, and also after allowing for its change against plain vacancies in a cell four times as large. A gain that those tests found was also added back at any kept minimum that is nearer to its film than to every earlier one. The table's energies are r²SCAN single points at 540 eV on the search's structures. An O's lowest minimum may also be one that the search for hops came upon, and the low sites were searched hardest. The cell's lowest were relaxed again at 540 eV. A linear fit of ours, of the hybrids' energies to interatomic distances, then picked any further minima of charge +2 that a hybrid might put under the lowest, and up to three of those were converged too. One was passed over if it lay in another relaxed film, or if its own or a neighbour's undoing showed a gain in r²SCAN, or by that fit one of over half its depth in a hybrid. No value is the fit's. A formation energy has the Fermi level at the same method's conduction edge, with the atoms at rest, counts O from ½O₂ and H from ½H₂, and has Kumagai and Oba's correction for a charge's images, as the mean over the cell's converged structures at that charge. The level is the Fermi level at which the lowest forms that were found at the two charges tie, wherever they lie in the cell. It's counted from that edge, so one in the gap is negative. Lengths, charges and harmonic wavenumbers are r²SCAN's. In, Ga and Zn count as bonded to O within 2.65, 2.35 and 2.5 Å, and to H within 2.45, 2.2 and 2.25. A bond to O is broken or made if it passes that by 0.15 Å on both sides.", "film's_making": "The film is modelled by 8 cubic, periodic and stoichiometric cells of 171 atoms, with no surface and no hydrogen of their own. A learned potential cooled each from a melt, at 10 K/ps from 1,900 to 700 K, at no pressure. r²SCAN relaxed the cells to zero pressure, though a cube keeps a shear stress of about 1 GPa, and aged them: it put a vacancy (neutral, and +2) or a proton at each O, or a hydride beside each metal atom, relaxed, undid that and relaxed again, and kept any form that was over 0.04 eV lower with no O–O or metal–metal bond. A wider search can still find lower ones. A sputtered or ALD film isn't made so, and its structure may differ.", "known_errors": "In six cells of different compositions, r²SCAN's search for the ionised vacancy went on with more starts at every O, about 65% more hops and a longer anneal at 1,000 K, which lowered the lowest site in two, by 0.05 and 0.15 eV (2 and 10% of the long-range barrier). None of those cells was of lowered density. A minimum that is nearer to several relaxed films than to the first takes the greatest of their gains, which may be too much. At the search's own sites every method takes r²SCAN's gain, which the lowest has in about a third of the cells. Some of a site's depth in a hybrid may be a gain of the film's that r²SCAN lacks. The remaining tests were of defects at single sites in such films. Forms in five compositions were relaxed again in cells eight times as large, in r²SCAN at the lower cutoff and with no new search. Some bare vacancies then gave their electrons to the band, and fell by 0.4 to 1.5 eV (30% of r²SCAN's gap or more), so the small cell can hold forms that a film wouldn't. They were all three neutral ones whose filled level lay within 0.3 eV of the conduction edge, three of 13 from there to 0.7, and seven of nine at +1 within 0.6, but none of 13 deeper forms. With electrons kept at the defect, 39 levels moved by 0.05 eV (root mean square; 4% of that gap), and 81 formation energies by 0.06, but 20 others, in which more than five atoms move over 0.5 Å, by 0.18 (15%). At the same structures, 16 r²SCAN levels differed in VASP by 0.04 eV, and 40 formation energies by 0.07 (root mean squares; 3 and 5% of the gap). From each method's conduction edge, 29 levels lay on average 0.57 eV higher in r²SCAN than in the RPA with G₀W₀'s edge, and 0.40 higher in HSE06 (19 and 14% of G₀W₀'s gap). DD-PBE0's and HISS's differed from the RPA's by 2 and 5% of it (root mean squares), though their gaps are 17% wider.", "lab_check": "We found no measured thermodynamic level or formation energy of this defect in an amorphous film, so those and their trends with composition are unchecked. In crystalline ZnO, each method makes the vacancy deep, with no stable +1 charge, as is observed. Its filled level's depth there was 32% (1.0 eV) less than its absorption peak's energy in HSE06, which misses our bar of 0.8 eV, and 9 to 11% less in DD-PBE0 and HISS. With no bar set, 53 neutral vacancies' filled levels in amorphous InGaZnO₄ were compared with the mean optical depths of states in two sorts of transistor, which were put down to vacancies only by comparison with DFT. On average HSE06's were 17 and 31% too shallow, DD-PBE0's 36 and 13% too deep, and HISS's within 15%. HSE06's gap of amorphous InGaZnO₄ is 21% under measured ones, and DD-PBE0's and HISS's are 8 to 9% over.", "cell": {"name": "cell 6", "atoms": "In36 Ga18 Zn18 O99", "side_Å": 13.0, "film's_density_g/cm³": 6.1, "defects_per_cm³": "5e+20"}, "table_in_r²SCAN": {"columns": "the O that was taken out and its metals; after a plain relaxation, the O whose place is vacant, the furthest move of an atom in Å and the energy; and the energy of the lowest minimum that was found with the first O's place vacant. Energies are in eV, over the table's lowest.", "rows": ["72 In2GaZn 72 1.1 0.65 0.06", "73 In2GaZn 73 1.0 2.01 0.96", "74 InGa2 74 1.5 1.70 1.70", "75 InGa2Zn 75 1.1 1.12 1.05", "76 In2Zn2 76 1.1 1.48 1.48", "77 In2Ga 82 2.2 0.27 1.64", "78 In3Zn 78 1.1 1.12 1.00", "79 In3 79 0.8 1.66 1.55", "80 In2Zn2 80 1.4 1.67 1.67", "81 In2Ga 81 0.6 0.69 0.19", "82 In2GaZn 82 0.9 0.49 0.13", "83 In3Ga 152 1.7 0.00 none", "84 In2GaZn 84 0.6 1.52 1.52", "85 In3 85 0.4 1.80 1.80", "86 InGaZn2 86 0.7 2.49 2.40", "87 In3 124 2.6 0.32 0.55", "88 In2Ga 88 1.1 1.77 1.77", "89 In2GaZn 89 0.8 1.49 1.20", "90 InGa2Zn 90 1.0 1.58 1.50", "91 In2Zn 91 0.9 1.28 1.28", "92 In3Ga 124 2.9 0.32 none", "93 In3Zn 82 1.7 0.27 0.42", "94 In3Zn 94 0.5 1.93 1.47", "95 In3Zn 124 2.8 0.32 0.42", "96 In2GaZn 96 0.8 0.86 0.41", "97 In2Ga 97 0.8 0.53 0.53", "98 InZn3 98 0.8 2.02 2.02", "99 In2Ga 99 0.7 3.34 3.34", "100 In2Zn2 100 1.2 1.39 1.02", "101 In2Ga 101 0.8 1.65 1.65", "102 In3Zn 72 2.2 0.65 none", "103 InGa2 81 1.8 1.73 1.78", "104 InGa2 104 0.8 1.90 1.90", "105 In3Ga 105 1.1 1.40 1.40", "106 InZn3 106 1.1 1.16 1.00", "107 InGa2 72 1.4 0.66 0.37", "108 InGaZn2 108 1.1 0.43 0.43", "109 In3Zn 109 1.2 1.52 1.39", "110 Ga2Zn 110 1.6 1.10 1.10", "111 In2Zn 111 0.6 2.57 2.44", "112 InGaZn 112 0.5 1.63 1.63", "113 In2Ga 113 0.8 1.41 1.41", "114 In3Zn 114 1.2 1.61 1.61", "115 In3Zn 115 0.7 2.49 2.48", "116 InZn3 116 0.6 1.57 1.57", "117 In3Ga 117 0.6 0.74 0.65", "118 In3Ga 118 0.9 1.30 1.10", "119 In2Zn2 89 1.8 1.77 1.84", "120 InZn2 120 0.6 2.05 2.01", "121 In3Ga 117 2.6 0.74 1.91", "122 In3 122 0.6 1.40 0.82", "123 Ga2Zn 123 1.4 1.76 1.76", "124 In3 124 0.8 0.32 0.32", "125 In3Ga 124 2.6 0.42 none", "126 In2GaZn 85 1.6 2.05 none", "127 GaZn2 127 0.7 0.34 0.25", "128 In2Ga 128 0.7 2.84 2.70", "129 InGa2Zn 129 1.0 1.22 1.22", "131 In3 131 1.1 1.09 1.09", "132 In2Ga 124 2.4 0.32 none", "133 In2GaZn 133 1.3 1.49 1.49", "134 In2GaZn 134 0.8 2.19 2.00", "135 InZn3 135 1.2 1.30 1.30", "136 In2Zn2 136 0.9 1.17 0.99", "137 In2Zn 137 1.1 1.13 1.13", "138 In2Ga 138 0.9 1.45 1.45", "139 In2GaZn 139 0.8 1.01 1.01", "140 InGaZn 160 1.9 1.54 none", "141 In3Ga 141 0.7 1.32 0.56", "142 In4 142 0.6 1.17 0.69", "143 In4 143 0.7 1.00 0.91", "144 In3Ga 144 1.1 1.38 1.38", "145 InGaZn 145 1.1 2.16 2.16", "146 In3 82 3.2 0.27 1.85", "147 In2Ga 147 0.7 1.26 1.10", "148 In2Ga 152 2.4 0.00 2.16", "149 Ga2Zn 149 0.7 3.49 2.54", "150 In2GaZn 150 0.7 1.25 0.58", "151 In4 151 1.1 1.46 1.21", "152 In3Zn 152 1.0 0.00 0.00", "153 In2GaZn 81 2.7 0.19 none", "154 InGaZn 118 2.1 1.30 1.38", "155 InGaZn2 155 0.7 1.17 0.92", "156 In2Ga 156 0.7 2.02 2.02", "157 In3Zn 152 2.5 0.14 2.06", "158 In3Ga 117 2.4 0.71 none", "159 InGa2 159 1.0 1.86 1.86", "160 In2Zn 160 1.5 1.82 1.54", "161 In2Ga 161 0.8 2.04 2.04", "162 InGaZn2 162 0.8 1.11 1.11", "163 InGa2 108 1.6 1.32 1.51", "164 InGa2 124 1.7 0.42 0.46", "165 In2Zn2 137 2.7 1.33 none", "166 GaZn2 166 0.9 1.73 1.06", "167 InGa2 167 0.8 1.67 1.67", "168 In2GaZn 168 0.8 1.67 0.59", "169 In4 169 0.8 0.77 0.75", "170 In2Ga 170 0.6 2.48 1.81"], "after_a_plain_relaxation": {"mean_eV": 1.3, "standard_deviation_eV": 0.71, "mean_by_metals_eV": {"In3Ga": "0.83 at 10 sites", "In3": "0.98 at 7 sites", "In3Zn": "1.00 at 10 sites", "In4": "1.10 at 4 sites", "In2GaZn": "1.30 at 13 sites", "InGaZn2": "1.30 at 4 sites", "InGa2Zn": "1.31 at 3 sites", "InGa2": "1.41 at 8 sites", "In2Zn2": "1.47 at 6 sites", "In2Ga": "1.47 at 15 sites", "InZn3": "1.51 at 4 sites", "InGaZn": "1.66 at 4 sites", "In2Zn": "1.70 at 4 sites", "Ga2Zn": "2.12 at 3 sites"}}}, "O_whose_plain_relaxation_failed_or_spanned_the_cell": {"In3Ga": 1}, "cell's_gap_eV": {"r²SCAN": 1.04, "HSE06": 2.12, "DD-PBE0": 2.97, "HISS": 3.05, "HSE06, relaxed": 2.19}, "lowest_at_charge_+2": [{"site": "O 152 (In3Zn)", "its_metals_in_the_perfect_film_(and_how_many_O_each_has)": "Zn at 1.99 Å (4 O), In at 2.16 Å (6 O), In at 2.22 Å (6 O), In at 2.28 Å (6 O)", "film's_change": {"furthest_move": "O by 1.01 Å", "move_over_0.5_Å": "4 O and 1 In", "bonds_broken": "1 In–O", "bonds_made": "1 In–O and 2 Ga–O"}, "atoms_within_3.5_Å_xyz": "O 0.12 -0.98 -1.43; Zn 0.67 0.71 1.92; In -2.18 0.33 0.74; In 0.81 -2.28 0.03; O 0.56 -1.34 1.94; O 1.71 1.76 0.54; O -0.94 1.73 1.71; O -2.08 1.62 -0.93; In 1.41 0.21 -2.55; O 2.87 -1.18 0.61; In -0.73 3.12 0.07; Ga 3.14 0.66 0.20; O -3.03 -1.50 0.87", "formation_energy_eV": {"r²SCAN": 1.69, "HSE06": 1.81, "DD-PBE0": 2.57, "HISS": 2.83, "HSE06, relaxed": 1.89}}, {"site": "O 152 (In3Zn)", "its_metals_in_the_perfect_film_(and_how_many_O_each_has)": "Zn at 1.99 Å (4 O), In at 2.16 Å (6 O), In at 2.22 Å (6 O), In at 2.28 Å (6 O)", "film's_change": {"furthest_move": "O by 1.03 Å", "move_over_0.5_Å": "3 O and 1 In", "bonds_broken": "1 In–O", "bonds_made": "1 In–O"}, "atoms_within_3.5_Å_xyz": "O 0.11 -0.97 -1.39; Zn 0.69 0.71 1.94; In -2.18 0.33 0.76; In 0.81 -2.29 0.06; O 0.56 -1.35 1.97; O 1.73 1.76 0.58; O -0.93 1.72 1.73; O -2.10 1.62 -0.90; In 1.40 0.20 -2.51; O 2.88 -1.19 0.64; In -0.75 3.12 0.10; Ga 3.16 0.66 0.23", "formation_energy_eV": {"r²SCAN": 1.7, "HSE06": 1.81, "DD-PBE0": 2.57, "HISS": 2.82, "HSE06, relaxed": 1.89}}, {"site": "O 152 (In3Zn)", "its_metals_in_the_perfect_film_(and_how_many_O_each_has)": "Zn at 1.99 Å (4 O), In at 2.16 Å (6 O), In at 2.22 Å (6 O), In at 2.28 Å (6 O)", "film's_change": {"furthest_move": "O by 0.99 Å", "move_over_0.5_Å": "5 O and 1 In", "bonds_broken": "1 In–O", "bonds_made": "2 In–O and 2 Ga–O"}, "atoms_within_3.5_Å_xyz": "O 0.13 -1.03 -1.41; Zn 0.66 0.70 1.95; In -2.18 0.32 0.76; O 0.56 -1.36 1.95; In 0.81 -2.33 0.06; O 1.68 1.73 0.57; O -0.95 1.73 1.73; O -2.08 1.60 -0.92; In 1.38 0.22 -2.51; O 2.86 -1.22 0.60; In -0.71 3.09 0.07; Ga 3.12 0.64 0.22; O -3.01 -1.51 0.87", "formation_energy_eV": {"r²SCAN": 1.7, "HSE06": 1.85, "DD-PBE0": 2.61, "HISS": 2.89, "HSE06, relaxed": 1.94}}, {"site": "O 72 (In2GaZn)", "its_metals_in_the_perfect_film_(and_how_many_O_each_has)": "Ga at 1.94 Å (5 O), Zn at 1.95 Å (4 O), In at 2.22 Å (5 O), In at 2.25 Å (6 O)", "film's_change": {"furthest_move": "O by 1.71 Å", "move_over_0.5_Å": "6 O, 1 Ga and 1 In", "bonds_broken": "3 In–O, 1 Ga–O and 2 Zn–O", "bonds_made": "3 In–O, 1 Ga–O and 1 Zn–O"}, "atoms_within_3.5_Å_xyz": "O -0.82 1.56 0.70; Zn 0.48 1.25 -1.58; In 2.05 -1.21 0.19; O 0.26 -2.26 0.72; O 1.96 0.07 -1.46; In -1.63 -2.14 -0.38; O 1.72 -0.46 2.12; O -0.63 -1.75 -2.12; Ga -0.70 1.08 2.51; Ga -2.59 1.11 0.21; O -2.87 -0.72 0.61; O -1.09 -0.66 2.83; O -0.70 1.30 -3.07; O 0.96 3.08 -1.09", "formation_energy_eV": {"r²SCAN": 1.76, "HSE06": 1.79, "DD-PBE0": 2.54, "HISS": 2.69, "HSE06, relaxed": 1.9}}], "lowest_at_charge_0,_from_219_starts": [{"site": "O 131 (In3)", "trapped_electrons": {"of_the_highest_filled_level": "In with 4 O has 23% (and gains 0.69 e), In with 5 O has 12% (and gains 0.35 e)", "closest_of_those_metals": "In–In at 2.87 Å, against 3.56 in the perfect film"}, "film's_change": {"furthest_move": "In by 0.45 Å"}, "atoms_within_3.5_Å_xyz": "In -1.50 -0.60 -0.57; In 0.04 1.81 -0.43; O 1.12 1.41 1.44; In 0.24 -0.48 2.25; O -0.12 -2.39 -0.49; O -1.54 -1.44 1.56; O 2.18 -1.16 1.77; O 1.51 1.60 -2.14; In 1.85 -2.51 0.23; O -1.79 2.22 -1.56; O -1.17 2.82 1.20; O 2.07 -1.78 -1.82; Ga 0.26 -2.24 -2.41; O -1.63 -1.62 -2.53", "formation_energy_eV": {"r²SCAN": 2.71, "HSE06": 2.5, "DD-PBE0": 2.55, "HISS": 2.95, "HSE06, relaxed": 2.5}}, {"site": "O 83 (In3Ga)", "trapped_electrons": {"of_the_highest_filled_level": "In with 5 O has 16% (and gains 0.62 e), In with 4 O has 12% (and gains 0.37 e)", "closest_of_those_metals": "In–In at 2.80 Å, against 3.26 in the perfect film"}, "film's_change": {"furthest_move": "In by 0.82 Å", "move_over_0.5_Å": "1 In and 1 O", "bonds_broken": "1 In–O", "bonds_made": "1 In–O"}, "atoms_within_3.5_Å_xyz": "In 0.56 1.47 -0.34; In -1.55 -0.07 -1.32; In 0.01 -0.70 2.10; O 1.75 -0.18 -1.43; Ga 1.22 -1.87 -0.76; O -0.59 -2.01 -1.18; O -0.76 1.25 1.92; O 1.64 -1.78 1.11; O -1.41 2.17 -1.75; O -1.62 -1.99 1.81; O 2.53 1.81 0.47; Zn 1.14 0.00 -3.28; O -0.88 -0.05 -3.38; O 2.20 0.34 2.69", "formation_energy_eV": {"r²SCAN": 2.78, "HSE06": 2.54, "DD-PBE0": 2.61, "HISS": 3.07, "HSE06, relaxed": 2.53}}], "level_(+2/0)_from_the_conduction_edge_eV": {"r²SCAN": 0.51, "HSE06": 0.36, "DD-PBE0": 0.0, "HISS": 0.13, "HSE06, relaxed": 0.31}, "methods_agree_on_its_sign": true, "notes": ["The defect was undone at 27 minima of charge +2, and the film gained under 0.05 eV at each."], "run_times": ["rough r²SCAN relaxations of a search, in our DFT code, 120 runs (170 atoms): 206 to 2,127 s each on 4 vCPUs (AMD EPYC, Intel Xeon).", "relaxations with a learned potential, and not DFT, 2 runs (170 atoms): 90 s each on one shared H100.", "anneals by molecular dynamics, and relaxations with a learned potential, and not DFT, 2 runs (170 atoms): 186 to 298 s each on one shared H100.", "r²SCAN single points at the search's sites, with the search for lower states, in our DFT code, 6 runs (170 atoms): 2,776 to 6,689 s each on 8 vCPUs (AMD EPYC, Intel Xeon).", "r²SCAN relaxation and single point, in our DFT code, 12 runs (170 to 171 atoms): 154 to 420 s each on 8 vCPUs (AMD EPYC, Intel Xeon).", "single points in HSE06, DD-PBE0, HISS, with the search for lower states, in our DFT code, 18 runs (170 atoms): 39 to 69 s each on one H100.", "HSE06 relaxation and single point, in our DFT code, 11 runs (170 atoms): 22 to 36 s each on one H100.", "single points in HSE06, DD-PBE0, HISS, with the search for lower states, in our DFT code (171 atoms): 41 s on one H200.", "HSE06 relaxation and single point, in our DFT code (171 atoms): 22 s on one H200.", "rough r²SCAN relaxations of a search, in our DFT code (171 atoms): 40 s on 8 vCPUs (AMD EPYC).", "single points in r²SCAN, HSE06, DD-PBE0, HISS, with the search for lower states, in our DFT code (171 atoms): 135 s on one H200.", "single points in HSE06, with the search for lower states, in our DFT code (171 atoms): 36 s on one H200.", "the whole cell's rough r²SCAN force constants, by finite differences, in our DFT code, 15 runs (170 atoms): 130 to 170 s each on one H100.", "r²SCAN saddle search and single point, in our DFT code, 7 runs (170 atoms): 186 to 930 s each on 8 vCPUs (AMD EPYC, Intel Xeon).", "HSE06 saddle search and single point, in our DFT code, 7 runs (170 atoms): 31 to 54 s each on one H100.", "the molecule O₂ in each method, in our DFT code (2 atoms): 291 s on 8 vCPUs (AMD EPYC)."]}